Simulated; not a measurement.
{"formula": "CdCrF5", "space_group": "C2/c", "property": "band gap", "method": {"name": "HSE06, without phonons or spin–orbit coupling", "program": "dft", "known_error": "In our tests on 44 magnetic insulators of 3d metals, HSE06 missed the measured gap, mostly an edge of absorption, by 0.7 eV on average, and was usually too wide."}, "notes": ["Excitations within a partly filled d shell can absorb light far below this gap.", "Coordinates of k are in the reciprocal axes of the conventional cell.", "The remaining notes are on the crystal's structure and ground state.", "r²SCAN+U can choose the wrong magnetic order, or give one to a crystal that really has none."], "caution": "The crystal's structure or ground state is in some doubt; see the notes after the results.", "values": {"band_gap_eV": 5.11, "gap_type": "indirect", "valence_top_at": "zone-boundary point k = (1, 0, −0.5)", "conduction_bottom_at": "Γ", "least_direct_gap_eV": 5.17, "least_direct_gap_at": "zone-boundary point k = (1, 0, 0)", "sizes_of_the_largest_moments_within_atomic_spheres_μB": {"Cr": 2.4}}, "structure": {"cell": {"a": 8.871, "b": 6.428, "c": 7.499, "beta": 115.03}, "sites": [["Cd", "4e", 0, 0.4574, 0.25], ["Cr", "4a", 0, 0, 0], ["F", "4e", 0, 0.0744, 0.25], ["F", "8f", 0.019, 0.2942, 0.9758], ["F", "8f", 0.2325, 0.0312, 0.6223]], "relaxed_in": "r²SCAN+U (U = 1 eV on Cr)", "starting_structure": "a guess, made by putting other elements into another crystal's structure, and relaxing or resizing it with learned potentials"}, "ground_state": {"method": "r²SCAN+U", "program": "dft", "energy_above_hull_meV_per_atom": 26, "band_gap_eV": 3.35, "magnetic_order": "antiferromagnetic"}, "notes_on_the_results": {"notes": ["The remaining notes are on the crystal's structure and ground state.", "In rougher runs, whose k-points may differ, another magnetic order lies only 2.8 meV per Cr above the one that is given, and has a gap in r²SCAN+U that is about 0.4 eV narrower."]}, "run_times": {"this_property": ["HSE06 single point with band energies (14 atoms, 32 k-points, bands at 3 k-points, spin-polarised): 16 s on 16 vCPUs (AMD EPYC)."]}}